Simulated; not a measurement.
{"formula": "CuGaO2", "space_group": "R-3m", "property": "the optical frequencies, with the atoms that move in each", "method": {"name": "lattice dynamics at Γ, starting from the crystal as relaxed in B3LYP", "program": "our DFT code", "run_in": "B3LYP", "as_run": ["Our DFT code calculated the vibrations at Γ by perturbation theory in B3LYP, for the relaxed crystal."], "in_general": "The harmonic frequencies at the zone centre of the primitive cell are calculated in the ground state's own method and magnetic order, for a metal or an insulator. They leave out the longitudinal shift, anharmonicity and the rest of the zone, so they can't show that a crystal is stable. Against 15 or more crystals' measurements, r²SCAN's and HSE06's highest frequency was typically 2 or 3% off, more if soft. Our DFT code gives the force constants, or VASP the forces on displaced atoms, from which our own scripts take them. The scripts impose the crystal's symmetry and the acoustic sum rule, and find the modes."}, "notes": ["Our DFT code calculated the vibrations at Γ by perturbation theory in B3LYP, for the relaxed crystal."], "structure": {"cell": {"a": 3.017, "c": 17.242}, "sites": [["Cu", "3a", 0, 0, 0], ["Ga", "3b", 0, 0, 0.5], ["O", "6c", 0, 0, 0.1084]], "relaxed_in": "B3LYP", "starting_structure": "a calculated one from the Materials Project"}, "values": {"lowest_optical_vibration_at_Γ_in_cm⁻¹": 131, "highest_vibration_at_Γ_without_the_longitudinal_shift_in_cm⁻¹": 709}, "notes_on_the_results": {"notes": ["Optical vibrations at Γ in cm⁻¹, each with the element that has the largest share of its kinetic energy: 131 (×2, 59% Cu), 340 (51% Ga), 353 (×2, 100% O), 359 (×2, 77% O), 600 (80% O), 709 (100% O). In a polar crystal these are the transverse frequencies.", "Each element's frequency in cm⁻¹, if one of its atoms moved in every primitive cell, all in step, with the other atoms held, as a root mean square over sites and directions: Cu 208, Ga 223 and O 454. That leaves out the forces between an atom and its own copies, the nearest 3.0 Å away, so an atom that moved alone could be far faster. The root mean square of all the frequencies at Γ, with the three acoustic ones as zero, is 356 cm⁻¹."]}, "run_times": {"this_calculation": ["Our DFT code, B3LYP DFPT Γ-point phonons with their ground state (4 atoms, 432 k-points): 4.4 min on 16 vCPUs (AMD EPYC)."]}}